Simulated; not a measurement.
{"formula": "K2SbClF6", "space_group": "P1", "property": "refractive index and optical absorption", "method": {"name": "r²SCAN by independent particles, moved to HSE06's gap, without excitons, local fields, phonons or spin–orbit coupling", "program": "dft", "known_error": "In our tests on 54 crystals with direct gaps over 1.2 eV, it missed the refractive index measured below the gap by 3% on average, while Abbe numbers were about a quarter too high, and absorption near the edge was often only half the measured."}, "notes": ["If p, d or f levels of Sb form a band edge, spin–orbit coupling mixes them, which can brighten a weak or forbidden transition, though not one that parity forbids, and can shrink the spread between polarisations.", "The onsets share the error of HSE06's gap. In our tests on 31 oxides and halides of Zn, Cd, Ga, In, Ge, Sn or Sb, HSE06's gap was nearly always narrower than the measured one, by 0.55 eV on average.", "The remaining notes are on the crystal's structure and ground state.", "The gap of a halide in r²SCAN is typically 25 to 35% too narrow, by our tests."], "caution": "The crystal's structure or ground state is in some doubt; see the notes after the results.", "structure": {"cell": {"a": 5.461, "b": 5.567, "c": 7.796, "alpha": 69.97, "beta": 65.95, "gamma": 84.18}, "sites": [["K", "1a", 0, 0, 0], ["K", "1a", 0.2464, 0.379, 0.3943], ["Sb", "1a", 0.6589, 0.7325, 0.6898], ["Cl", "1a", 0.8566, 0.4157, 0.1886], ["F", "1a", 0.4588, 0.0259, 0.632], ["F", "1a", 0.4088, 0.5402, 0.673], ["F", "1a", 0.4508, 0.6879, 0.9625], ["F", "1a", 0.8884, 0.7933, 0.4179], ["F", "1a", 0.9128, 0.9336, 0.698], ["F", "1a", 0.8437, 0.4293, 0.7528]], "relaxed_in": "r²SCAN", "starting_structure": "a calculated one from the Alexandria database"}, "values": {"refractive_index_at_long_wavelengths": 1.43, "electronic_permittivity": 2.06, "refractive_index_at_589_nm": 1.45, "birefringence_at_long_wavelengths": 0.006, "birefringence_at_589_nm": 0.004, "abbe_number": 46, "onset_of_direct_absorption_at_1_per_μm_eV": 4.0, "onset_above_band_gap_eV": 0.22, "onset_of_direct_absorption_at_10_per_μm_eV": 7.81, "direct_absorption_at_589_nm_per_μm": 0, "efficiency_of_an_ideal_solar_cell_0.5_μm_thick_by_direct_absorption_percent": 0.0}, "ground_state": {"method": "r²SCAN", "program": "dft", "energy_above_hull_meV_per_atom": 49, "magnetic_order": "none"}, "notes_on_the_results": {"notes": ["Every transition is moved up by 0.88 eV, which makes the least direct gap 3.94 eV, as in HSE06. The band gap in HSE06 is 3.78 eV, and without phonons nothing is absorbed between the two.", "The transition across r²SCAN's least direct gap, at Γ, is weak: its Kane energy 2|p|²/m is 0.21 eV, as a mean over polarisations. No transition at that point up to 3.0 eV higher has a mean Kane energy of 1 eV.", "Some polarisation reaches 1 per μm at 3.95 eV, and at 4.05 eV all of them do, a spread of 0.10 eV. The first polarisation lies at 37° from c and the last at 40° from b, 86° apart.", "Up to 11 eV, the mean ε₂, smoothed by 0.1 eV, has peaks of 0.38 at 4.5 eV and 1.6 at 8.8 eV.", "The remaining notes are on the crystal's structure and ground state.", "The crystal's relaxation moved far from the starting structure."]}, "run_times": {"this_property": ["HSE06 single point with band energies (10 atoms, 48 k-points, bands at 4 k-points): 32 s on 16 vCPUs (Intel Xeon).", "r²SCAN single point with independent-particle optics (10 atoms, 84 k-points, 81 bands, k·p interpolation between the k-points): 59 s on 4 vCPUs (Intel Xeon).", "r²SCAN single point with independent-particle optics (10 atoms, 84 k-points, 1 k-point for the optics, 19 empty bands): 28 s on 4 vCPUs (Intel Xeon).", "Together these used 14 vCPU-minutes."]}}